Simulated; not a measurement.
{"material": "amorphous Ga₀.₈Sr₀.₂O₁.₄ on 4H-SiC", "family": "amorphous insulators on GaN and silicon carbide", "design": {"channel": "4H-SiC", "host": "Ga", "guest": "Sr", "share": 0.2, "nitrogen": 0}, "what": "one cell of amorphous Ga₀.₈Sr₀.₂O₁.₄", "formula": "Ga40Sr10O70", "method": "Quenched from the melt with the learned potential PET-MAD, which also gave the vibrations, and relaxed with its cell in r²SCAN (our DFT code). The gap with vibrations is from one snapshot, so its difference from the gap at rest is noisy. A gap is at Γ. It passes over one filled level for every 20 anions, and up to as many empty ones that are spread over fewer than ten atoms. The optical permittivity is from r²SCAN in VASP.", "check_against_measurements": {"summary": "Barriers for holes were compared with 18 photoemission values from three groups, mostly of simple oxides on GaN. A change of insulator within one group's values was 0.63 eV off, against 1.03 eV for predicting no change, but among the metal oxides alone it was hardly better than predicting no change. Barriers for electrons failed the same check (1.6 eV off, no better than no change), and oxynitrides, the interface's own dipole and the other properties are unchecked.", "properties": {"barrier for holes": {"bar": "missed, with an error in a change of 0.63 eV, where 0.5 was allowed and predicting no change gives 1.03", "least_change_taken_as_resolved": "0.65 eV"}}, "failed": {"barrier for electrons": "an error in a change of 1.63 eV, against a bar of 0.50 and 1.60 for predicting no change"}}, "known_limit": "Against 12 measured cases on GaN and SiC, ten of this method's conduction edges were within about 0.8 eV, as often high as low. MgO's was about 3 eV too low, and that of an oxide of Al and Ti 1.5 eV too high. So a change in the barrier for electrons between insulators was no better than predicting none.", "caveats": ["By our own rule, a cell is partly crystallised if its cations' strongest Bragg peak is over half a perfect crystal's. Glassy ones have 0.15 to 0.4 of it, and some lie between.", "The hybrid's gaps of these glasses can miss those of real films by about 2 eV either way. Silica's is 9.9 eV against a measured 8.9 (Afanas'ev and Stesmans, 2000), and MgO's barriers on GaN are 2.3 eV for holes and 0.1 for electrons, against a measured 1.2 and 2.8 (Supardan and colleagues, 2019)."], "quench_ps": 14.1, "partly_crystallised": false, "density_g_cm3": 4.635, "optical_permittivity_zz": 3.137, "gap_ev": {"r2scan": 2.819, "hse06": 3.924, "dielectric_dependent_pbe0": 5.333, "dielectric_dependent_pbe0_with_vibrations": 5.103}, "cations": {"Ga": {"anions_around": 4.275, "median_bond_angstrom": 1.868}, "Sr": {"anions_around": 6.6, "median_bond_angstrom": 2.591}}, "largest_force_left_ev_angstrom": 0.032, "structure_from_learned_potential": {"lattice_angstrom": [[11.944, 0.0, 0.0], [0.0, 11.944, 0.0], [0.0, 0.0, 11.944]], "sites_fractional": [["O", 0.6897, 0.9335, 0.1915], ["O", 0.1695, 0.8536, 0.9936], ["O", 0.3713, 0.27, 0.1277], ["O", 0.133, 0.4574, 0.8663], ["Ga", 0.9546, 0.8656, 0.5014], ["O", 0.0755, 0.637, 0.7662], ["Ga", 0.0682, 0.3156, 0.4077], ["O", 0.3463, 0.541, 0.8657], ["Ga", 0.2688, 0.4524, 0.9664], ["O", 0.549, 0.4177, 0.4906], ["O", 0.5862, 0.971, 0.4574], ["O", 0.6267, 0.1433, 0.2903], ["Ga", 0.6721, 0.5299, 0.1612], ["O", 0.5649, 0.1721, 0.0688], ["Ga", 0.8822, 0.093, 0.3818], ["O", 0.2552, 0.8914, 0.2016], ["Ga", 0.5192, 0.4277, 0.3392], ["Ga", 0.426, 0.4814, 0.7385], ["Ga", 0.7146, 0.9536, 0.5422], ["Ga", 0.2829, 0.3646, 0.2135], ["Sr", 0.7103, 0.6271, 0.9006], ["Sr", 0.0059, 0.4588, 0.1663], ["Ga", 0.0219, 0.8934, 0.0046], ["Ga", 0.3154, 0.625, 0.5703], ["O", 0.4845, 0.5972, 0.6534], ["Ga", 0.6824, 0.7819, 0.2007], ["Sr", 0.1361, 0.8272, 0.6958], ["O", 0.8046, 0.4882, 0.2281], ["Ga", 0.5339, 0.6784, 0.3825], ["O", 0.0142, 0.9226, 0.8472], ["O", 0.8004, 0.7441, 0.3013], ["Ga", 0.3134, 0.5953, 0.3092], ["O", 0.664, 0.487, 0.7151], ["O", 0.5977, 0.1552, 0.6896], ["Sr", 0.7899, 0.0504, 0.0598], ["O", 0.6328, 0.6747, 0.4984], ["Ga", 0.4349, 0.9442, 0.516], ["Ga", 0.516, 0.0445, 0.9837], ["O", 0.5509, 0.8041, 0.2957], ["O", 0.3838, 0.0893, 0.5127], ["O", 0.8611, 0.1315, 0.2383], ["O", 0.4672, 0.8728, 0.6424], ["Ga", 0.7464, 0.242, 0.2427], ["Ga", 0.1099, 0.3011, 0.9081], ["O", 0.2469, 0.4822, 0.1108], ["O", 0.7741, 0.2629, 0.0931], ["O", 0.8574, 0.0732, 0.8237], ["O", 0.3407, 0.8725, 0.4089], ["O", 0.0768, 0.1912, 0.8069], ["O", 0.7988, 0.8281, 0.5304], ["O", 0.9766, 0.4387, 0.3876], ["Ga", 0.5241, 0.2338, 0.7961], ["Sr", 0.6168, 0.2114, 0.492], ["O", 0.6611, 0.2877, 0.8648], ["O", 0.413, 0.2355, 0.3428], ["O", 0.9946, 0.0487, 0.0266], ["O", 0.1206, 0.3303, 0.5503], ["O", 0.7876, 0.5342, 0.4969], ["O", 0.4448, 0.0089, 0.2631], ["Sr", 0.3218, 0.3047, 0.5443], ["Ga", 0.7909, 0.6915, 0.4526], ["Ga", 0.0999, 0.6999, 0.409], ["Sr", 0.9857, 0.1715, 0.6191], ["O", 0.5793, 0.5627, 0.2897], ["Ga", 0.7648, 0.3858, 0.7704], ["O", 0.9679, 0.9429, 0.6362], ["Ga", 0.8759, 0.9197, 0.7604], ["O", 0.4227, 0.9363, 0.0294], ["O", 0.8737, 0.4878, 0.8224], ["O", 0.1519, 0.3195, 0.2762], ["O", 0.0505, 0.3039, 0.043], ["O", 0.2285, 0.0946, 0.0383], ["O", 0.0126, 0.6044, 0.0218], ["O", 0.795, 0.8134, 0.8354], ["Sr", 0.1759, 0.6965, 0.1209], ["O", 0.8156, 0.2647, 0.6922], ["Ga", 0.1855, 0.9146, 0.3503], ["Ga", 0.6509, 0.3112, 0.0222], ["Ga", 0.3956, 0.8477, 0.2584], ["Ga", 0.596, 0.9908, 0.2985], ["O", 0.3049, 0.7096, 0.7108], ["O", 0.2695, 0.308, 0.9149], ["O", 0.9125, 0.854, 0.1038], ["Ga", 0.7376, 0.1349, 0.7456], ["Ga", 0.3315, 0.1962, 0.9966], ["O", 0.5646, 0.7604, 0.826], ["Ga", 0.2173, 0.5755, 0.77], ["O", 0.1613, 0.5947, 0.3089], ["Ga", 0.6552, 0.8825, 0.817], ["O", 0.4406, 0.3343, 0.7203], ["O", 0.0038, 0.1764, 0.42], ["O", 0.3639, 0.4485, 0.3173], ["Ga", 0.9244, 0.8331, 0.2539], ["Ga", 0.3486, 0.0955, 0.3599], ["O", 0.7905, 0.0844, 0.506], ["Ga", 0.4615, 0.7431, 0.7171], ["O", 0.9259, 0.9427, 0.3669], ["O", 0.3943, 0.6377, 0.4396], ["Sr", 0.0078, 0.5169, 0.5826], ["O", 0.1174, 0.8585, 0.4818], ["O", 0.955, 0.7011, 0.4753], ["Sr", 0.0751, 0.1501, 0.1826], ["O", 0.7669, 0.3021, 0.3835], ["Ga", 0.2738, 0.9502, 0.0576], ["O", 0.4362, 0.147, 0.8909], ["O", 0.0731, 0.7955, 0.2799], ["O", 0.1669, 0.6428, 0.5381], ["Ga", 0.6303, 0.5301, 0.5696], ["O", 0.5883, 0.3485, 0.2267], ["Ga", 0.8232, 0.4425, 0.3738], ["Ga", 0.5026, 0.2163, 0.2105], ["O", 0.3675, 0.6986, 0.2133], ["O", 0.6354, 0.4635, 0.0249], ["O", 0.2869, 0.4911, 0.6531], ["Ga", 0.0043, 0.0821, 0.8806], ["O", 0.6794, 0.674, 0.0983], ["O", 0.2008, 0.0672, 0.3361], ["O", 0.6419, 0.002, 0.9115], ["O", 0.7203, 0.9704, 0.6968], ["Ga", 0.0019, 0.5531, 0.8829]]}, "structure_after_r2scan": {"lattice_angstrom": [[11.982, -0.254, 0.339], [-0.254, 12.192, -0.158], [0.339, -0.158, 11.751]], "sites_fractional": [["O", 0.6938, 0.9423, 0.1915], ["O", 0.1733, 0.8557, 0.9913], ["O", 0.3725, 0.2745, 0.129], ["O", 0.1283, 0.4434, 0.8627], ["Ga", 0.9548, 0.8687, 0.4962], ["O", 0.0765, 0.6259, 0.7719], ["Ga", 0.062, 0.3219, 0.4139], ["O", 0.3373, 0.5365, 0.8615], ["Ga", 0.2581, 0.4458, 0.9635], ["O", 0.5485, 0.4222, 0.4863], ["O", 0.5844, 0.9758, 0.4575], ["O", 0.622, 0.1517, 0.2963], ["Ga", 0.6961, 0.5523, 0.1615], ["O", 0.5635, 0.1715, 0.0752], ["Ga", 0.8857, 0.0891, 0.3776], ["O", 0.2661, 0.8802, 0.1984], ["Ga", 0.5233, 0.4355, 0.3341], ["Ga", 0.4209, 0.4788, 0.73], ["Ga", 0.7098, 0.9568, 0.5382], ["Ga", 0.284, 0.3694, 0.2124], ["Sr", 0.6935, 0.6303, 0.8904], ["Sr", 0.0184, 0.4547, 0.1721], ["Ga", 0.0284, 0.8954, 0.0022], ["Ga", 0.2976, 0.6229, 0.5607], ["O", 0.5025, 0.5933, 0.6685], ["Ga", 0.6891, 0.794, 0.2014], ["Sr", 0.1333, 0.8155, 0.6891], ["O", 0.8181, 0.5047, 0.2305], ["Ga", 0.5397, 0.6811, 0.3868], ["O", 0.014, 0.9142, 0.8427], ["O", 0.7992, 0.7501, 0.2998], ["Ga", 0.3213, 0.5961, 0.3013], ["O", 0.6748, 0.4774, 0.7105], ["O", 0.5976, 0.1581, 0.698], ["Sr", 0.7942, 0.0582, 0.0545], ["O", 0.6327, 0.6757, 0.5022], ["Ga", 0.4319, 0.939, 0.5161], ["Ga", 0.5148, 0.0584, 0.9785], ["O", 0.554, 0.8031, 0.2985], ["O", 0.3757, 0.0772, 0.5194], ["O", 0.8605, 0.133, 0.237], ["O", 0.47, 0.8624, 0.6336], ["Ga", 0.7502, 0.2393, 0.2455], ["Ga", 0.1074, 0.2903, 0.9059], ["O", 0.2463, 0.48, 0.1116], ["O", 0.7727, 0.2655, 0.0939], ["O", 0.8613, 0.0653, 0.8248], ["O", 0.3386, 0.8658, 0.4091], ["O", 0.0823, 0.182, 0.7996], ["O", 0.7957, 0.8375, 0.5225], ["O", 0.9749, 0.4407, 0.3942], ["Ga", 0.5214, 0.2465, 0.798], ["Sr", 0.6166, 0.219, 0.5025], ["O", 0.6427, 0.306, 0.8805], ["O", 0.4034, 0.2282, 0.3498], ["O", 0.0017, 0.0473, 0.0235], ["O", 0.1075, 0.3349, 0.5586], ["O", 0.7846, 0.5422, 0.4971], ["O", 0.4482, 0.003, 0.2645], ["Sr", 0.3088, 0.2975, 0.5461], ["Ga", 0.7882, 0.6967, 0.4521], ["Ga", 0.0948, 0.6964, 0.407], ["Sr", 0.9752, 0.1717, 0.6225], ["O", 0.5878, 0.5688, 0.2877], ["Ga", 0.7584, 0.3802, 0.7822], ["O", 0.9697, 0.9439, 0.633], ["Ga", 0.8743, 0.9183, 0.7588], ["O", 0.4283, 0.9402, 0.0155], ["O", 0.8745, 0.4844, 0.82], ["O", 0.1527, 0.3213, 0.2807], ["O", 0.0532, 0.2959, 0.0484], ["O", 0.2352, 0.0889, 0.0516], ["O", 0.0283, 0.5917, 0.027], ["O", 0.7818, 0.8176, 0.8315], ["Sr", 0.1869, 0.6954, 0.1127], ["O", 0.8115, 0.2526, 0.7182], ["Ga", 0.1885, 0.9059, 0.3447], ["Ga", 0.6489, 0.3251, 0.0434], ["Ga", 0.4032, 0.8417, 0.2579], ["Ga", 0.5971, 0.0013, 0.2991], ["O", 0.3038, 0.701, 0.7043], ["O", 0.2665, 0.3021, 0.9161], ["O", 0.9148, 0.8521, 0.1007], ["Ga", 0.7262, 0.1205, 0.7635], ["Ga", 0.3271, 0.1989, 0.0005], ["O", 0.5521, 0.7682, 0.8276], ["Ga", 0.2143, 0.5663, 0.7688], ["O", 0.1692, 0.5984, 0.3077], ["Ga", 0.647, 0.8866, 0.8154], ["O", 0.4388, 0.3344, 0.7151], ["O", 0.0023, 0.1804, 0.416], ["O", 0.3689, 0.4528, 0.3124], ["Ga", 0.9306, 0.8296, 0.2494], ["Ga", 0.3471, 0.0851, 0.3656], ["O", 0.7875, 0.0868, 0.5021], ["Ga", 0.4606, 0.7379, 0.7117], ["O", 0.9404, 0.9466, 0.3596], ["O", 0.3943, 0.6388, 0.4381], ["Sr", 0.9847, 0.5195, 0.5954], ["O", 0.1163, 0.8497, 0.4769], ["O", 0.9479, 0.7049, 0.4766], ["Sr", 0.0799, 0.1476, 0.1885], ["O", 0.7624, 0.3133, 0.3817], ["Ga", 0.281, 0.9485, 0.057], ["O", 0.4345, 0.1535, 0.8923], ["O", 0.0719, 0.785, 0.273], ["O", 0.1514, 0.6414, 0.5408], ["Ga", 0.6312, 0.5299, 0.5723], ["O", 0.5828, 0.3481, 0.2184], ["Ga", 0.8241, 0.4505, 0.3732], ["Ga", 0.4969, 0.2163, 0.2163], ["O", 0.3771, 0.697, 0.2029], ["O", 0.6588, 0.4755, 0.0321], ["O", 0.2894, 0.4899, 0.6422], ["Ga", 0.0086, 0.0711, 0.873], ["O", 0.6931, 0.6882, 0.0938], ["O", 0.2015, 0.0556, 0.3363], ["O", 0.6446, 0.0216, 0.8977], ["O", 0.7163, 0.9711, 0.6943], ["Ga", 1.0, 0.5398, 0.8894]]}, "run_times": ["r²SCAN and HSE06 on the channel's crystal in our DFT code (8 atoms): 8 s on 16 vCPUs (Intel Xeon).", "melt, quench and vibrations of the glass with PET-MAD, 6 runs (120 atoms): 3,420 to 3,560 s each on 4 vCPUs (AMD EPYC).", "r²SCAN relaxation of the glass in our DFT code, 6 runs (120 atoms): 211 to 1,237 s each on 16 vCPUs (AMD EPYC).", "levels of the glass in our DFT code, once with HSE06 and twice with dielectric-dependent PBE0, 6 runs (120 atoms): 498 to 1,607 s each on 16 vCPUs (AMD EPYC, Intel Xeon).", "melt and quench of the insulator on the channel with PET-MAD, 10 runs (288 atoms): 855 to 1,769 s each on 16 vCPUs (AMD EPYC, Intel Xeon).", "r²SCAN relaxation of the stack in our DFT code, 10 runs (384 atoms): 223 to 893 s each on 16 vCPUs (AMD EPYC, Intel Xeon)."]}